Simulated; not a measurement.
{"formula": "K3Mg2NiF9", "space_group": "P-3m1", "property": "refractive index and optical absorption", "method": {"name": "r²SCAN+U by independent particles, moved to HSE06's gap, without excitons, local fields, phonons or spin–orbit coupling", "program": "dft", "known_error": "We have no test on magnets, and in our tests on 54 other crystals with direct gaps over 1.2 eV, it missed the refractive index measured below the gap by 3% on average."}, "notes": ["In a magnet one shift for all transitions is crude, and those within an ion's own shell, which colour many such crystals, are missing.", "The onsets share the error of HSE06's gap. In our tests on 44 magnetic insulators of 3d metals, HSE06 missed the measured gap, mostly an edge of absorption, by 0.7 eV on average, and was usually too wide.", "The remaining notes are on the crystal's structure and ground state.", "In our tests on five chlorides and bromides, the gap in r²SCAN with a U was up to 1.5 eV too narrow. We have tested no fluoride, whose gap may be several eV too narrow.", "r²SCAN+U can choose the wrong magnetic order, or give one to a crystal that really has none."], "caution": "Some of these results are doubtful; see the notes after them.", "structure": {"cell": {"a": 5.643, "c": 6.913}, "sites": [["K", "1a", 0, 0, 0], ["K", "2d", "1/3", "2/3", 0.3365], ["Mg", "2d", "1/3", "2/3", 0.8361], ["Ni", "1b", 0, 0, 0.5], ["F", "3e", 0.5, 0, 0], ["F", "6i", 0.1679, 0.8321, 0.6685]], "relaxed_in": "r²SCAN+U (U = 2.4 eV on Ni)", "starting_structure": "a calculated one from the Alexandria database"}, "values": {"refractive_index_at_long_wavelengths": 1.44, "electronic_permittivity": 2.08, "refractive_index_at_589_nm": 1.45, "birefringence_at_long_wavelengths": 0.0, "birefringence_at_589_nm": 0.0, "abbe_number": 110, "onset_of_direct_absorption_at_1_per_μm_eV": 7.01, "onset_above_band_gap_eV": 0.4, "onset_of_direct_absorption_at_10_per_μm_eV": 8.18, "direct_absorption_at_589_nm_per_μm": 0, "efficiency_of_an_ideal_solar_cell_0.5_μm_thick_by_direct_absorption_percent": 0.0}, "ground_state": {"method": "r²SCAN+U", "program": "dft", "energy_above_hull_meV_per_atom": 2, "magnetic_order": "antiferromagnetic", "kind_of_order_is_decided_in_this_method": false}, "notes_on_the_results": {"notes": ["Every transition is moved up by 1.11 eV, which makes the least direct gap 6.61 eV, as in HSE06. That is also its band gap.", "The transition across r²SCAN+U's least direct gap is forbidden or nearly so: its Kane energy 2|p|²/m is under 0.01 eV. No transition at that point up to 3.0 eV higher has a mean Kane energy of 1 eV.", "Direct absorption that is under 1 per μm, but can still matter in a thick piece, begins at the least direct gap of 6.61 eV.", "Some polarisation reaches 1 per μm at 6.93 eV, but from 7.51 to 8.07 eV none does, and only at 8.09 eV do they all. By axis, it is first reached at 6.99 eV across c and 8.08 eV along c. In between, the strongest absorption falls back to 0.00 per μm, at 7.72 eV.", "Up to 14 eV, the mean ε₂, smoothed by 0.1 eV, has peaks of 0.42 at 8.3 eV, 0.86 at 9.9 eV and 2.5 at 13.5 eV.", "A weaker band lies below the main absorption, and the onset at 1 per μm may be either's.", "The remaining notes are on the crystal's structure and ground state.", "The magnetic order is undecided, since the lowest states are too close to rank with confidence.", "The gap depends on the order: in r²SCAN+U and on the same k-points, another state, with a net moment of 2.0 μB per formula unit, has a gap that is 0.06 eV narrower."]}, "run_times": {"this_property": ["HSE06 single point with band energies (30 atoms, 24 k-points, bands at 5 k-points, spin-polarised): 3.0 min on 16 vCPUs (Intel Xeon).", "r²SCAN+U single point with independent-particle optics (30 atoms, 144 k-points, 228 bands, k·p interpolation between the k-points, spin-polarised): 1.9 min on 16 vCPUs (Intel Xeon).", "r²SCAN+U single point with independent-particle optics (30 atoms, 144 k-points, 1 k-point for the optics, 69 empty bands, spin-polarised): 75 s on 16 vCPUs (Intel Xeon).", "Together these used 98 vCPU-minutes."]}}